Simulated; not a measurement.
{"formula": "Sc4Mg", "space_group": "I4/m", "property": "electric field gradients and quadrupole couplings", "method": {"name": "r²SCAN", "program": "dft", "known_error": "In our tests on 74 crystals, none a known magnet or with a U, 83 quadrupole couplings lay typically 10% from the measured ones, but small ones can be far off, and in four salts with nearly degenerate d orbitals Fe's Mössbauer splittings were mostly 1.6 to 3 times too large."}, "notes": ["The gradients are for atoms at rest. Vzz is the tensor's principal value of largest size. A coupling is the size of eQVzz/h, for the isotope's tabulated quadrupole moment Q (Stone, IAEA, INDC(NDS)-0833, 2021).", "The gradients are those of the magnetic state, whose order, uneven filling of the orbitals or slight distortion can give a site a gradient or an asymmetry that the structure's symmetry forbids. Where it makes a site's atoms differ, the largest is given. An NQR line leaves out the hyperfine field of that order, which would split it.", "The remaining notes are on the crystal's structure and ground state.", "r²SCAN can give a metal moments that are too large, or that the real one lacks, and can choose the wrong order."], "caution": "Some of these results are doubtful; see the notes after them.", "structure": {"cell": {"a": 7.384, "c": 4.533}, "sites": [["Sc", "8h", 0.1957, 0.3946, 0], ["Mg", "2a", 0, 0, 0]], "relaxed_in": "r²SCAN", "starting_structure": "a calculated one from the Alexandria database"}, "values": {"sites": {"Sc": {"Vzz_1e21_V_per_m2": -0.89, "asymmetry": 0.04, "Vzz_axis": "at right angles to c", "isotope": "45Sc", "quadrupole_coupling_size_MHz": 4.73, "highest_NQR_line_MHz": 1.01}, "Mg": {"Vzz_1e21_V_per_m2": 0.08, "asymmetry": 0.0, "isotope": "25Mg", "quadrupole_coupling_size_MHz": 0.382, "highest_NQR_line_MHz": 0.115}}}, "ground_state": {"method": "r²SCAN", "program": "dft", "energy_above_hull_meV_per_atom": 67, "magnetic_order": "ferromagnetic"}, "notes_on_the_results": {"notes": ["Among the atoms of Sc, Vzz lies along 2 different directions.", "At Mg, a coarser mesh of k-points may change the gradient by up to a quarter, or by 0.04 × 10²¹ V/m² where it is small.", "The remaining notes are on the crystal's structure and ground state.", "Another structure of this formula, one from Alexandria in space group I4/mmm, lies 39 meV per atom below the crystal."]}, "run_times": {"this_property": ["r²SCAN single point with electric field gradients, 2 runs (5 atoms, spin-polarised): 38 s (1,440 k-points) and 63 s (3,072 k-points) on 16 vCPUs (Intel Xeon)."]}}